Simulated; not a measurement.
{"formula": "CrMoS4", "space_group": "P-6m2", "property": "orbital make-up of the electronic states", "method": {"name": "r²SCAN+rVV10, with Löwdin's projections of the states", "program": "our DFT code", "known_error": "In our tests on 61 crystals, our DFT code and VASP agreed within 0.05 eV on a centre and 1 point on a share nine times in ten, but another choice of orbitals often changes a share by 10 to 60% of itself, and typically moves a centre by 0.1 eV, or by 0.3 for an early metal's d and 0.7 for a metal's p."}, "notes": ["Our DFT code projects the states on free atoms' orbitals, made orthogonal by Löwdin's method, and our own script averages over energy, so counts and shares are approximate.", "A shell's centre is the mean energy of the middle 80% of its filled states, over all its element's atoms, and its marks are the means around their 10% and 90% points. Its count includes its share of the bonds, so a formally empty shell has one too.", "Energies are from the Fermi level, and states are counted down to −17 eV. A shell may have gaps between its marks, so its centre is a mean and needn't be a level. Weight in a distant band can pull a mark far out, and the centre too.", "Densities of states are of both spins, and are converged to about 5%, except beside narrow peaks and in dips. Those at the Fermi level are averaged over about 0.1 eV, so beside a steep edge they take in its tail.", "The rest of the states lies in shells that aren't named, such as most elements' outer s, or in no orbital, as between the atoms. Most metals' empty p shells aren't projected on, so their neighbours' counts and shares take in part of that weight.", "The remaining notes are on the crystal's structure and ground state.", "r²SCAN+rVV10 can give a metal moments that are too large, or that the real one lacks, and can choose the wrong order."], "caution": "The crystal's structure or ground state is in some doubt; see the notes after the results.", "structure": {"cell": {"a": 3.154, "c": 12.312}, "sites": [["Cr", "1a", 0, 0, 0], ["Mo", "1b", 0, 0, 0.5], ["S", "2h", "1/3", "2/3", 0.1173], ["S", "2i", "2/3", "1/3", 0.3732]], "relaxed_in": "r²SCAN+rVV10", "starting_structure": "a calculated one from the Open Quantum Materials Database"}, "values": {"filled_shells": {"Cr 3d": {"electrons_per_atom": 5.0, "centre_eV": -2.88, "lower_mark_eV": -7.0, "upper_mark_eV": -0.9}, "Mo 4d": {"electrons_per_atom": 5.1, "centre_eV": -3.44, "lower_mark_eV": null, "upper_mark_eV": -0.9}, "S 3p": {"electrons_per_atom": 4.3, "centre_eV": -3.63, "lower_mark_eV": -6.0, "upper_mark_eV": -1.4}}, "states_at_the_fermi_level_per_eV_per_atom": 0.066, "mean_states_per_eV_per_atom_in_ranges_from_the_fermi_level": {"−1.5 to 0 eV": 0.46, "−0.3 to 0 eV": 0.05, "0 to 0.3 eV": 0.28, "0 to 1.5 eV": 0.24}, "shares_at_the_fermi_level_percent": {"Cr 3d": 54, "S 3p": 35, "Mo 4d": 7, "the rest": 4}, "states_at_the_fermi_level_per_eV_per_atom_of_its_element": {"Cr 3d": 0.21, "Mo 4d": 0.028, "S 3p": 0.034}}, "ground_state": {"method": "r²SCAN+rVV10", "program": "our DFT code", "energy_above_hull_meV_per_atom": 95, "magnetic_order": "antiferromagnetic"}, "notes_on_the_results": {"notes": ["Part of Mo 4d lies far down, among the s bands, which pull its lower mark down to −8.7 eV, so that isn't given as a value.", "Within 1.5 eV of the Fermi level the density of states, per eV and atom and averaged over about 0.1 eV, is highest (0.82) at −1.20 eV. Unaveraged, it is under 0.002, as in a gap or a very light band, from about +0.87 to +1.13 eV.", "The remaining notes are on the crystal's structure and ground state.", "A non-collinear magnetic order, of which none was calculated, is likely to be lower.", "The ground state's bands, in r²SCAN+rVV10, touch or overlap only slightly, and that functional can close a real gap."]}, "run_times": {"this_property": ["Our DFT code, r²SCAN+rVV10 single point with density of states (24 atoms, 126 k-points, 792-point k-mesh for the density of states, spin-polarised): 5.8 min on 16 vCPUs (AMD EPYC)."]}}